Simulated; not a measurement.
{"material": "amorphous Ba₀.₇Sc₀.₃O₁.₁₅ on GaAs", "family": "amorphous insulators on silicon, germanium and other cubic channels", "design": {"channel": "GaAs", "host": "Ba", "guest": "Sc", "share": 0.3, "nitrogen": 0}, "what": "one cell of amorphous Ba₀.₇Sc₀.₃O₁.₁₅", "formula": "Ba32Sc14O53", "method": "Quenched from the melt with the learned potential PET-MAD, which also gave the vibrations, and relaxed with its cell in r²SCAN (our DFT code). The gap with vibrations is from one snapshot, so its difference from the gap at rest is noisy. A gap is at Γ. It passes over one filled level for every 20 anions, and up to as many empty ones that are spread over fewer than ten atoms. Our DFT code is version 0.2.0, and VASP is version 6.6.1, in our patched build r10. PET-MAD gives forces in two ways, as the gradient of its energy and by a quicker direct prediction, which needn't agree with it. This cell was quenched with the gradient, and the glasses in the method's own check against measurements with the direct forces. The optical permittivity is from r²SCAN in VASP.", "check_against_measurements": {"summary": "This method failed its check, against internal photoemission from one group on 12 channels and photoemission from seven groups on silicon. Between channels, a change in the insulator's conduction edge over the channel's valence edge was 0.68 eV off (root mean square), where 0.5 was allowed and predicting no change gives 0.70. A change of insulator was 0.69 eV off for electrons, against 0.64, and 0.87 for holes, against 0.92. Without silica, both were about twice as far off as predicting no change. Against internal photoemission, the conduction edges of insulators other than silica lay 0.5 eV too low on silicon, on average, and 0.5 eV too high on germanium. Barriers for holes were 0.7 eV too high on average, and Al₂O₃'s and HfO₂'s on silicon 0.9 to 2.3 eV too high. Nine of the alloy channels weren't compared, SiGe among them. The channel's gap, which the barrier for electrons subtracts, is unchecked, as are the density, the permittivity and the bonds.", "properties": {}}, "caveats": ["By our own rule, a cell is partly crystallised if its cations' strongest Bragg peak is over half a perfect crystal's. Glassy ones have 0.15 to 0.4 of it, and some lie between.", "The hybrid's gaps of these glasses can miss those of real films by about 2 eV either way. Silica's is 9.9 eV against a measured 8.9 (Afanas'ev and Stesmans, 2000)."], "quench_ps": 14.1, "partly_crystallised": false, "density_g_cm3": 4.806, "optical_permittivity_zz": 3.526, "gap_ev": {"r2scan": 3.234, "hse06": 4.129, "dielectric_dependent_pbe0": 5.128, "dielectric_dependent_pbe0_with_vibrations": 5.052}, "cations": {"Ba": {"anions_around": 5.344, "median_bond_angstrom": 2.698}, "Sc": {"anions_around": 4.357, "median_bond_angstrom": 2.001}}, "largest_force_left_ev_angstrom": 0.066, "structure_from_learned_potential": {"lattice_angstrom": [[12.755, 0.0, 0.0], [0.0, 12.755, 0.0], [0.0, 0.0, 12.755]], "sites_fractional": [["Ba", 0.8733, 0.2237, 0.3089], ["Ba", 0.6643, 0.7952, 0.7611], ["Ba", 0.4287, 0.6679, 0.2252], ["Ba", 0.5246, 0.5611, 0.5934], ["Ba", 0.1694, 0.2932, 0.1913], ["O", 0.2318, 0.8669, 0.908], ["O", 0.2435, 0.731, 0.248], ["Ba", 0.8006, 0.347, 0.9412], ["O", 0.2289, 0.7952, 0.6419], ["O", 0.9715, 0.9795, 0.9682], ["O", 0.5883, 0.3578, 0.0665], ["O", 0.8357, 0.4103, 0.2495], ["O", 0.3165, 0.1564, 0.6281], ["Ba", 0.6691, 0.3863, 0.3779], ["Sc", 0.1486, 0.84, 0.5206], ["O", 0.6526, 0.8813, 0.9561], ["O", 0.507, 0.4701, 0.2859], ["O", 0.3978, 0.9042, 0.2143], ["Ba", 0.4454, 0.9086, 0.0198], ["O", 0.9085, 0.487, 0.8407], ["Sc", 0.6087, 0.3457, 0.7437], ["O", 0.1434, 0.3543, 0.3875], ["Ba", 0.8948, 0.7187, 0.5662], ["O", 0.1128, 0.3901, 0.0195], ["Ba", 0.842, 0.5663, 0.1466], ["O", 0.475, 0.3439, 0.8217], ["Ba", 0.2732, 0.0303, 0.7673], ["Ba", 0.0511, 0.8111, 0.823], ["O", 0.2118, 0.0459, 0.2382], ["O", 0.6648, 0.1932, 0.2737], ["Sc", 0.6606, 0.7569, 0.0449], ["O", 0.8114, 0.0106, 0.4534], ["O", 0.5407, 0.1106, 0.0815], ["Sc", 0.4602, 0.4055, 0.1544], ["O", 0.0384, 0.1503, 0.1417], ["Ba", 0.8697, 0.0983, 0.776], ["Ba", 0.1702, 0.0163, 0.0252], ["Sc", 0.0932, 0.2795, 0.913], ["O", 0.4294, 0.0503, 0.8717], ["O", 0.2543, 0.9147, 0.4313], ["Ba", 0.6753, 0.7039, 0.3808], ["O", 0.8644, 0.7246, 0.7604], ["O", 0.7709, 0.1686, 0.0479], ["Sc", 0.0464, 0.0317, 0.252], ["Ba", 0.1573, 0.5751, 0.0359], ["Ba", 0.309, 0.3336, 0.717], ["Ba", 0.5104, 0.1652, 0.5609], ["O", 0.2096, 0.1756, 0.9134], ["Ba", 0.1968, 0.5941, 0.5864], ["O", 0.7339, 0.7702, 0.1846], ["O", 0.8816, 0.3287, 0.4775], ["Ba", 0.8084, 0.4439, 0.629], ["O", 0.9816, 0.1204, 0.627], ["O", 0.7192, 0.2457, 0.7958], ["O", 0.5703, 0.9897, 0.4662], ["O", 0.66, 0.4857, 0.776], ["O", 0.0775, 0.8732, 0.2418], ["Ba", 0.232, 0.1244, 0.4525], ["Ba", 0.4377, 0.8381, 0.5277], ["Sc", 0.0992, 0.7239, 0.2914], ["O", 0.6966, 0.9928, 0.6997], ["O", 0.3781, 0.5118, 0.0792], ["O", 0.7093, 0.8036, 0.5517], ["O", 0.1077, 0.3494, 0.7715], ["O", 0.4007, 0.2186, 0.4159], ["Ba", 0.0494, 0.2944, 0.5668], ["Ba", 0.4034, 0.2276, 0.9698], ["Ba", 0.9208, 0.8324, 0.1042], ["Sc", 0.6438, 0.2167, 0.1223], ["O", 0.5144, 0.7153, 0.0422], ["O", 0.6028, 0.3524, 0.5861], ["O", 0.8923, 0.0139, 0.1933], ["Sc", 0.8595, 0.6297, 0.8799], ["O", 0.0311, 0.0941, 0.3925], ["O", 0.3679, 0.2821, 0.1739], ["O", 0.0142, 0.507, 0.6201], ["O", 0.7804, 0.565, 0.4693], ["O", 0.4912, 0.6862, 0.4301], ["Ba", 0.5417, 0.5302, 0.9365], ["Ba", 0.345, 0.4008, 0.4003], ["Ba", 0.9707, 0.4858, 0.3876], ["Sc", 0.2583, 0.8952, 0.273], ["O", 0.9736, 0.6863, 0.9663], ["O", 0.0183, 0.621, 0.2134], ["O", 0.0904, 0.7095, 0.4488], ["O", 0.4844, 0.7238, 0.7051], ["O", 0.346, 0.4753, 0.5864], ["O", 0.953, 0.2121, 0.927], ["Ba", 0.625, 0.0696, 0.8836], ["Ba", 0.3249, 0.7196, 0.8132], ["O", 0.0135, 0.8946, 0.5709], ["Ba", 0.4404, 0.1073, 0.2603], ["Sc", 0.9548, 0.0272, 0.5113], ["Ba", 0.7101, 0.9895, 0.2749], ["Sc", 0.0477, 0.4926, 0.7717], ["Sc", 0.698, 0.9572, 0.5483], ["Sc", 0.9176, 0.1053, 0.0501], ["O", 0.732, 0.6332, 0.9747], ["O", 0.1559, 0.6007, 0.8031]]}, "structure_after_r2scan": {"lattice_angstrom": [[12.626, -0.636, -0.376], [-0.636, 12.801, -0.119], [-0.376, -0.119, 12.596]], "sites_fractional": [["Ba", 0.8999, 0.2284, 0.2937], ["Ba", 0.6603, 0.8009, 0.7834], ["Ba", 0.3912, 0.6702, 0.2022], ["Ba", 0.537, 0.5652, 0.6181], ["Ba", 0.1913, 0.3085, 0.1767], ["O", 0.2316, 0.8888, 0.9094], ["O", 0.2033, 0.7226, 0.2201], ["Ba", 0.8643, 0.348, 0.9667], ["O", 0.2651, 0.7915, 0.6157], ["O", 0.9586, 0.9675, 0.9649], ["O", 0.6007, 0.3624, 0.077], ["O", 0.813, 0.3595, 0.1795], ["O", 0.3202, 0.154, 0.6134], ["Ba", 0.6698, 0.3413, 0.4097], ["Sc", 0.1521, 0.8378, 0.5199], ["O", 0.6535, 0.8934, 0.9823], ["O", 0.5732, 0.4779, 0.2927], ["O", 0.3939, 0.8907, 0.2377], ["Ba", 0.4299, 0.9295, 0.0282], ["O", 0.9275, 0.5009, 0.8257], ["Sc", 0.6358, 0.3561, 0.771], ["O", 0.1835, 0.3354, 0.3823], ["Ba", 0.8642, 0.7522, 0.5557], ["O", 0.0918, 0.3958, 0.014], ["Ba", 0.7513, 0.532, 0.1629], ["O", 0.4921, 0.3481, 0.8252], ["Ba", 0.2719, 0.0243, 0.7533], ["Ba", 0.0365, 0.8063, 0.8284], ["O", 0.2127, 0.0373, 0.2185], ["O", 0.6894, 0.1805, 0.2806], ["Sc", 0.6233, 0.7619, 0.0524], ["O", 0.8223, 0.9512, 0.4765], ["O", 0.5553, 0.1214, 0.0887], ["Sc", 0.4882, 0.4037, 0.1698], ["O", 0.042, 0.1523, 0.146], ["Ba", 0.866, 0.1103, 0.7626], ["Ba", 0.1587, 0.037, 0.0105], ["Sc", 0.1067, 0.2894, 0.9025], ["O", 0.4365, 0.0541, 0.8616], ["O", 0.2415, 0.9144, 0.4158], ["Ba", 0.6304, 0.6639, 0.3764], ["O", 0.8352, 0.7113, 0.7493], ["O", 0.7836, 0.1667, 0.0446], ["Sc", 0.0436, 0.0261, 0.2459], ["Ba", 0.0975, 0.5937, 0.0335], ["Ba", 0.3156, 0.3247, 0.7202], ["Ba", 0.524, 0.1579, 0.5964], ["O", 0.2273, 0.2021, 0.9114], ["Ba", 0.2355, 0.5953, 0.5309], ["O", 0.6724, 0.7693, 0.2059], ["O", 0.882, 0.3419, 0.4623], ["Ba", 0.8249, 0.457, 0.6346], ["O", 0.979, 0.1338, 0.615], ["O", 0.7348, 0.2508, 0.8083], ["O", 0.5706, 0.9988, 0.4627], ["O", 0.7003, 0.4986, 0.8114], ["O", 0.0564, 0.8705, 0.2295], ["Ba", 0.2505, 0.1384, 0.4244], ["Ba", 0.4265, 0.8384, 0.4711], ["Sc", 0.0632, 0.727, 0.2797], ["O", 0.6902, 0.991, 0.6999], ["O", 0.4001, 0.4976, 0.097], ["O", 0.6485, 0.7881, 0.556], ["O", 0.1178, 0.3631, 0.7641], ["O", 0.4696, 0.2348, 0.4298], ["Ba", 0.0625, 0.3068, 0.5523], ["Ba", 0.4286, 0.2288, 0.977], ["Ba", 0.8795, 0.8171, 0.0896], ["Sc", 0.6809, 0.2352, 0.1328], ["O", 0.4683, 0.734, 0.0222], ["O", 0.6242, 0.3634, 0.6131], ["O", 0.8866, 0.0088, 0.1887], ["Sc", 0.8255, 0.6127, 0.8675], ["O", 0.0404, 0.0833, 0.3929], ["O", 0.3886, 0.2794, 0.1976], ["O", 0.041, 0.5134, 0.6045], ["O", 0.7876, 0.5745, 0.467], ["O", 0.428, 0.6437, 0.4244], ["Ba", 0.5223, 0.5367, 0.9262], ["Ba", 0.3846, 0.4031, 0.4092], ["Ba", 0.9536, 0.5165, 0.3962], ["Sc", 0.2415, 0.8914, 0.2578], ["O", 0.9472, 0.6905, 0.9596], ["O", 0.9522, 0.6279, 0.213], ["O", 0.0716, 0.7144, 0.4398], ["O", 0.4981, 0.6654, 0.7698], ["O", 0.3529, 0.4683, 0.5971], ["O", 0.9753, 0.1955, 0.9232], ["Ba", 0.638, 0.0753, 0.8994], ["Ba", 0.3262, 0.7359, 0.8183], ["O", 0.04, 0.9031, 0.5936], ["Ba", 0.4734, 0.1104, 0.2742], ["Sc", 0.9699, 0.0185, 0.5166], ["Ba", 0.7111, 0.9749, 0.2719], ["Sc", 0.0674, 0.5077, 0.7615], ["Sc", 0.684, 0.9418, 0.5504], ["Sc", 0.9171, 0.0939, 0.0468], ["O", 0.7116, 0.6577, 0.9833], ["O", 0.1525, 0.6282, 0.8334]]}, "run_times": ["r²SCAN and HSE06 on the channel's crystal in our DFT code (8 atoms): 46 s on 16 vCPUs (Intel Xeon).", "melt and quench of the insulator on the channel with PET-MAD, 10 runs (216 atoms): 477 to 1,431 s each on 16 vCPUs (AMD EPYC, Intel Xeon).", "r²SCAN relaxation of the stack in our DFT code, 10 runs (216 atoms): 334 to 877 s each on 16 vCPUs (AMD EPYC, Intel Xeon).", "melt, quench and vibrations of the glass with PET-MAD, on its energy's gradient, 6 runs (99 atoms): 2,671 to 3,011 s each on 4 vCPUs (AMD EPYC).", "r²SCAN relaxation of the glass in our DFT code, 6 runs (99 atoms): 139 to 672 s each on 16 vCPUs (AMD EPYC, Intel Xeon).", "levels of the glass in our DFT code, once with HSE06 and twice with dielectric-dependent PBE0, 6 runs (99 atoms): 360 to 432 s each on 16 vCPUs (AMD EPYC)."]}